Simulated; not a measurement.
{"formula": "Sc8P3NSe3", "space_group": "R-3m", "property": "Bader charges", "method": {"name": "r²SCAN, with Bader's analysis of the density", "program": "our DFT code", "known_error": "In our tests on over 100 crystals, our DFT code's and VASP's mean charges of an element differed by 0.01 e in the median, and by about 0.3 e at most, in perchlorates, where our DFT code's match a calculation with all the electrons."}, "notes": ["Sites are numbered by element in the order of the structure's list, and are given only where an element's atoms differ by 0.05 e or more.", "A Bader charge is not an oxidation state: in a salt it's usually smaller, and in an alloy it also counts how the atoms share the space.", "Our own script averages the atoms' charges, and gives any maximum of the density on a bond between two like atoms of a non-metal or metalloid to those atoms.", "Electrons between the atoms, as in an electride, count as an atom's unless the density has a maximum there."], "values": {"mean_charges_e": {"Sc": 1.6, "P": -2.05, "N": -2.06, "Se": -1.54}, "charges_of_unlike_sites_e": {"Sc1": 1.66, "Sc2": 1.58}, "mean_basin_volumes_Å3": {"Sc": 12.1, "P": 29.8, "N": 16.6, "Se": 31.0}}, "structure": {"cell": {"a": 7.408, "c": 18.677}, "sites": [["Sc", "6c", 0, 0, 0.2412], ["Sc", "18h", 0.1496, 0.8504, 0.5687], ["P", "9d", 0.5, 0, 0.5], ["N", "3b", 0, 0, 0.5], ["Se", "9e", 0.5, 0, 0]], "relaxed_in": "r²SCAN", "starting_structure": "a calculated one from the Alexandria database"}, "ground_state": {"method": "r²SCAN", "program": "our DFT code", "energy_above_hull_meV_per_atom": 114, "magnetic_order": "none"}, "run_times": {"this_property": ["Our DFT code, r²SCAN single point with Bader charges (15 atoms, 7×7×7 k-mesh): 13 s on 16 vCPUs (Intel Xeon)."]}}